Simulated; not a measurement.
{"formula": "KZn2(BO3)Br2", "space_group": "R32", "property": "Seebeck coefficient against doping and temperature", "of": {"carriers": "holes"}, "method": {"name": "Boltzmann equation at a constant relaxation time, on HSE06's bands with spin–orbit coupling", "program": "The DFT code and BoltzTraP2 26.3.1", "known_error": "In our only tests with gaps over 1 eV in r²SCAN, on three oxides and TiCoSb, whose gaps reach 2.2 eV, it fell short of all 14 measured coefficients, typically by a third. Our tests had bands that were fitted to HSE06's levels at fewer k-points. Our checks add no k-points between the lines that a note describes, so a value can occasionally be off by several times what they show, above all where many bands cross near an edge, as in a supercell."}, "notes": ["Each mass is that of one parabolic band with as many holes and the same conductivity or Seebeck coefficient.", "The values without an axis are for grains of all orientations side by side.", "While one sign of carrier conducts, the coefficient depends on how the relaxation time changes with energy, and not on its length. The second set of values has scattering in proportion to the density of states, which in doped crystals missed measurements by more, nearly always falling short, and sometimes had the wrong sign.", "Doping only moves the Fermi level in the static crystal's bands, which is crude at 10²¹ per cm³. Phonon drag and polarons are left out, and whether the crystal can be so doped or so heated isn't calculated.", "The remaining notes are on the crystal's structure and ground state.", "The gap in r²SCAN is typically 20 to 30% too narrow, by our tests."], "caution": "Some of these results are doubtful; see the notes after them.", "values": {"net_doping_per_cm3": [1e+18, 1e+19, 1e+20, 1e+21], "seebeck_coefficient_microvolt_per_K": {"300 K": [596, 398, 211, 84], "600 K": [725, 527, 332, 161], "900 K": [796, 598, 400, 213]}, "seebeck_coefficient_with_scattering_by_density_of_states_microvolt_per_K": {"300 K": [525, 327, 137, -5], "600 K": [636, 437, 241, 62], "900 K": [707, 509, 312, 122]}, "seebeck_coefficient_by_axis_microvolt_per_K": {"a": {"300 K": [596, 399, 210, 67], "600 K": [707, 509, 313, 135], "900 K": [772, 574, 376, 186]}, "c": {"300 K": [592, 396, 214, 156], "600 K": [784, 586, 394, 229], "900 K": [851, 653, 456, 265]}}, "conductivity_over_relaxation_time_1e18_per_ohm_m_s": {"300 K": [0.0088, 0.087, 0.79, 4.4], "600 K": [0.0043, 0.043, 0.41, 3.1], "900 K": [0.0026, 0.026, 0.26, 2.2]}, "conductivity_over_relaxation_time_by_axis_1e18_per_ohm_m_s": {"a": {"300 K": [0.011, 0.11, 0.98, 5.4], "600 K": [0.005, 0.05, 0.48, 3.4], "900 K": [0.0027, 0.027, 0.27, 2.2]}, "c": {"300 K": [0.0047, 0.046, 0.41, 2.5], "600 K": [0.003, 0.029, 0.29, 2.6], "900 K": [0.0024, 0.024, 0.23, 2.2]}}, "fermi_level_below_the_valence_band_top_eV": {"300 K": [-0.12, -0.06, 0.01, 0.1], "600 K": [-0.32, -0.2, -0.08, 0.05], "900 K": [-0.56, -0.38, -0.2, -0.01]}, "conductivity_mass_in_electron_masses": {"300 K": [3.2, 3.2, 3.6, 6.3], "600 K": [6.5, 6.5, 6.8, 9.0], "900 K": [11, 11, 11, 13]}, "seebeck_mass_in_electron_masses": {"300 K": [2.2, 2.2, 2.3, 2.9], "600 K": [3.0, 3.0, 3.0, 3.4], "900 K": [3.5, 3.5, 3.5, 3.6]}, "highest_power_factor_over_relaxation_time_1e10_W_per_m_K2_s": {"300 K": 3.8, "600 K": 8.2, "900 K": 10}, "doping_at_that_power_factor_per_cm3": {"300 K": 2e+20, "600 K": 1e+21, "900 K": 1e+21}, "seebeck_coefficient_at_that_power_factor_microvolt_per_K": {"300 K": 157, "600 K": 164, "900 K": 213}, "gap_of_these_bands_eV": 5.23}, "structure": {"cell": {"a": 4.967, "c": 28.367}, "sites": [["K", "3a", 0, 0, 0], ["Zn", "6c", 0, 0, 0.1917], ["B", "3b", 0, 0, 0.5], ["O", "9e", 0.7234, 0, 0.5], ["Br", "6c", 0, 0, 0.2763]], "relaxed_in": "r²SCAN", "starting_structure": "a calculated one from the Open Quantum Materials Database"}, "ground_state": {"method": "r²SCAN", "program": "dft", "energy_above_hull_meV_per_atom": 0, "magnetic_order": "none"}, "notes_on_the_results": {"notes": ["HSE06's levels were calculated at every k-point. A rough fit to them, from r²SCAN's bands, served only to choose the first of those k-points.", "The bands have a gap of 5.23 eV, against a gap of 4.30 eV in r²SCAN with spin–orbit coupling.", "Within 0.3 eV of their top, the valence bands have maxima at a point near k = (0, 0, 0.57) (2 valleys, in one spin–orbit branch), at Γ (one valley, in one spin–orbit branch, 0.02 eV lower), at the zone-boundary point k = (0, 0, 1.5) (one valley, in one spin–orbit branch, 0.04 eV lower), at Γ (one valley, 0.24 eV lower) and further off at other points. Here k is in the reciprocal axes of the conventional cell. Valleys with a barrier of under 15 meV between them count as one. Where the coupling parts the spins, a valley that is named for a point may lie beside it. Where two bands cross, the interpolation can make the crossing look like a valley.", "The sums count the calculated bands' states within 1.2 eV of the band edges, with BoltzTraP2's limit on the Fermi function's argument (fd._FD_XMAX) set to 60. For the second set, our script finds the mean squared velocity at each energy in bins of 0.005 meV, on up to eight randomly shifted k-meshes.", "BoltzTraP2 interpolated the bands from 360 k-points that symmetry leaves distinct, and misses further points near the edges by about 1 meV. The crystal's lattice planes lie up to 9.5 Å apart, so each k-point near a band edge was put on a line of 16 across the zone, at right angles to those planes. As a check, the sums were repeated with lines of half as many, and with a Fourier series that is smoother from one line to the next, each time with other random shifts. That changes the given tables of Seebeck coefficients and conductivities by 5% or less, with a coefficient's size taken as at least 86 μV/K and at most 500.", "The highest power factor is sought among the dopings of 10¹⁷ to 10²¹ per cm³ that give the coefficient the carriers' own sign, and leave the Fermi level within 0.5 eV of the gap. At 900 K it is still rising at one of those limits."]}, "run_times": {"this_property": ["r²SCAN+SOC single point with band energies, 3 runs (9 atoms, 49 k-points): from 7 s (bands at 12 k-points) to 41 s (bands at 69 k-points) on 16 vCPUs (Intel Xeon), summing to 60 s.", "r²SCAN+SOC single point with band energies, 2 runs (9 atoms, 49 k-points): 21 s (bands at 8 k-points) and 30 s (bands at 7 k-points) on 4 vCPUs (Intel Xeon).", "Gaussian-process model of a hybrid's correction to the bands, 4 runs: 1 to 3 s each on 4 vCPUs (AMD EPYC), summing to 8 s.", "HSE06+SOC single point with band energies, 3 runs (9 atoms, 32 k-points, light settings): from 2.6 min to 4.9 min (both of those: bands at 18 k-points) on 16 vCPUs (Intel Xeon), summing to 11 min.", "HSE06+SOC single point with band energies, 3 runs (9 atoms, 32 k-points, light settings): from 9.8 min (bands at 83 k-points) to 49 min (bands at 150 k-points) on 16 vCPUs (Intel Xeon), summing to 82 min.", "BoltzTraP2, band interpolation and Boltzmann transport, 3 runs (9 atoms, 18 bands): from 22 s (360 irreducible k-points) to 28 s (184 irreducible k-points) on 4 vCPUs (Intel Xeon), summing to 74 s.", "BoltzTraP2, band interpolation and search for valleys (9 atoms, 18 bands, 59 irreducible k-points): 3 s on 4 vCPUs (Intel Xeon).", "Together these used 25 vCPU-hours."]}}